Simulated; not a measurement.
{"film": "amorphous In–Ga–Zn oxide (In:Ga:Zn = 2:1:3)", "defect": "an oxygen vacancy", "method": "Plane-wave PAW DFT in VASP 6.6.1, with the potentials In_d, Ga_d_GW, Zn, O and H, at 450 eV, in a periodic amorphous cell of about 72 metal atoms, made self-consistent at the one k-point (¼, ¼, ¼). Each run begins with a rough one in PBEsol, which in a charged cell gives a BRMIX warning, as it starts from neutral atoms. Every run is a single point at a structure that r²SCAN relaxed in our DFT code, in a cell that a learned potential had quenched. A defect's structure is a minimum from a search about one site. It needn't be the lowest there, nor its charge the stable one. The cell has one defect for about 100 O, and a uniform background cancels any charge. Its O are matched to the perfect film's by the least movement, which also names any vacant site, and a distance from the defect is from the nearest of that site and its H. r²SCAN and LAK are meta-GGAs, and HSE06 is a screened hybrid. A quadrupole coupling, as NMR sees it, is C_Q = eQV_zz/h, where V_zz is the largest principal value in size of the electric field gradient at the nucleus, with the atoms at rest and no spin. η is that tensor's asymmetry, from 0 to 1, and near 1 the sign of C_Q means little. Q is 2.85783 for ²H, −25.58 for ¹⁷O, 772 for ¹¹⁵In, 107 for ⁷¹Ga and 122 for ⁶⁷Zn, in mb (Pyykkö, Mol. Phys. 116, 1328, 2018), the last good to 8%. The cores are frozen, so their polarisation is left out. The atoms described are any H, any hydroxyl's O, the nearest metal to any H on metal and, where electrons are trapped, the nearby metal or pair of metals whose spheres gain most s electrons in r²SCAN. Beside an H, those must also match the metals that hold the electrons in our DFT code. If that leaves no O or no metal, the most changed one is added, which is that within 4 Å whose 1s level the defect moves most, up or down. In, Ga and Zn count as bonded to O within 2.65, 2.35 and 2.5 Å, and to H within 2.45, 2.2 and 2.25, and H to O within 1.3.", "film's_making": "The film is modelled by 7 cubic, periodic and stoichiometric cells of 162 atoms, with no surface and no hydrogen of their own. A learned potential cooled each from a melt, at 10 K/ps from 1,900 to 700 K, at no pressure. 3 more of this film's cells were dropped for beginning to crystallise. r²SCAN relaxed the cells to zero pressure, though a cube keeps a shear stress of about 1 GPa, and aged them: it put a vacancy (neutral, and +2) or a proton at each O, or a hydride beside each metal atom, relaxed, undid that and relaxed again, and kept any form that was over 0.04 eV lower with no O–O or metal–metal bond. A wider search can still find lower ones. A sputtered or ALD film isn't made so, and its structure may differ.", "known_errors": "Against PySCF's r²SCAN with all electrons in 11 small molecules, the gradients at In, Ga and Zn were on average 10 to 12% too small with the usual potentials, and 2 to 4% with semicore ones, which free the next s and p shells. With either they were about 4% too small at O, and 3% too large at H. In four cells of amorphous InGaZnO₄, semicore potentials raised In's by 10%, Ga's by 9% and Zn's by 4%. No value here is corrected for that. In five defects' cells with the usual potentials, a cutoff of 600 eV or four k-points moved an element's in r²SCAN by under 1% on average. No larger cell was tried, and no second code has repeated a film.", "lab_check": "Against seven measured couplings of Zn, Ga and O in crystalline oxides and hydroxides, r²SCAN's median miss was 20%, which misses our bar of 15%, LAK's 20% and HSE06's 18%. r²SCAN's were 20 to 26% too small at three Ga, 43% at the one Zn, and up to 17% too large at three O. With semicore potentials, which we tried afterwards, its median miss was 18%. We found none at In or H, or in a film.", "series": "Quadrupole couplings: oxygen vacancies in amorphous In–Ga–Zn oxide (In:Ga:Zn = 2:1:3)", "cell": {"name": "cell 2, site 126", "atoms_with_no_defect": "In24 Ga12 Zn36 O90", "side_Å": 12.63, "film's_density_g/cm³": 6.06}, "charge": "+2", "metals_about_the_vacant_site_in_the_perfect_film": "InGaZn2", "atoms_within_4_Å_of_the_defect_or_described_below,_by_their_numbers_in_this_cell,_xyz_in_Å": "the vacant site: 0.00 0.00 0.00; Zn 36: -1.62 0.20 1.34; Zn 38: 0.87 1.94 0.53; O 87: 0.51 1.58 -1.46; In 3: 1.48 -1.72 0.65; O 145: -0.20 1.36 2.05; Ga 26: 1.07 -0.17 -2.28; O 148: 2.13 -1.11 -1.12; O 85: -0.40 -2.62 0.21; O 100: -2.59 -0.54 -0.21; O 135: 2.53 0.87 0.93; O 127: 0.70 -1.49 2.51; In 8: -1.83 -1.95 -1.45; O 105: -0.21 -1.52 -2.64; Ga 31: -1.16 2.55 -2.01; Zn 64: 0.57 0.19 3.47; O 81: -2.34 -1.29 2.40; O 143: -2.84 1.76 1.42; Zn 55: -1.11 -2.81 2.09; O 114: -2.60 1.53 -2.31; O 133: -1.30 3.64 -0.55; Zn 71: 3.59 1.46 -0.63", "about_this_form": ["A wider search in r²SCAN has since found a lower form at this site and charge."], "nuclei": [{"nucleus": "¹⁷O of atom 87", "is": "the most changed O within 4 Å", "neighbours_(and_how_many_O_each_metal_has)": "Ga at 2.01 Å (4 O), Ga at 2.01 Å (4 O), Zn at 2.06 Å (4 O), Zn at 2.14 Å (4 O)", "from_the_defect_Å": 2.21, "in_the_perfect_film": "Ga at 1.93 Å (4 O), Zn at 1.97 Å (4 O), Ga at 2.01 Å (5 O), Zn at 2.19 Å (5 O)", "moved_from_there_Å": 0.32, "in_the_perfect_film_in_r²SCAN": {"C_Q_MHz": 3.5, "η": 0.22}, "C_Q_MHz": {"r²SCAN": 2.18, "LAK": 2.06, "HSE06": 2.29}, "η": {"r²SCAN": 0.7, "LAK": 0.72, "HSE06": 0.71}}, {"nucleus": "¹¹⁵In of atom 3", "is": "the most changed metal within 4 Å", "neighbours": "O at 1.99, 2.03, 2.10 and 2.13 Å; nearest metal Zn at 3.16 Å", "from_the_defect_Å": 2.36, "in_the_perfect_film": "O at 2.03, 2.05, 2.16, 2.18 and 2.19 Å; nearest metal Ga at 3.07 Å", "moved_from_there_Å": 0.17, "in_the_perfect_film_in_r²SCAN": {"C_Q_MHz": -327, "η": 0.72}, "C_Q_MHz": {"r²SCAN": -380, "LAK": -377, "HSE06": -404}, "η": {"r²SCAN": 0.57, "LAK": 0.57, "HSE06": 0.56}}], "other_atoms_within_4_Å": {"columns": "the atom (and its neighbours), its distance from the defect in Å, C_Q in MHz in the perfect film in r²SCAN, the same here in r²SCAN, LAK and HSE06, and η here in r²SCAN", "rows": ["Zn 36 (4 O) 2.11 -21.7 21.4 21.9 22.0 0.76", "Zn 38 (4 O, was 5 O) 2.19 16.5 -10.5 -10.8 -10.9 0.83", "O 145 (InZn3) 2.47 -1.19 1.36 1.37 1.30 0.85", "Ga 26 (4 O, was 5 O) 2.52 -16.7 -31.0 -31.2 -32.2 0.65", "O 148 (InGaZn) 2.65 5.21 6.50 6.18 6.71 0.39", "O 85 (In2Zn2) 2.65 -1.30 1.14 1.10 1.22 0.75", "O 100 (In2Zn2) 2.66 -3.21 -2.67 -2.47 -2.84 0.64", "O 135 (GaZn2) 2.84 -3.46 -2.91 -2.78 -3.03 0.73", "O 127 (In2Zn2) 3.01 3.46 2.84 2.67 2.98 0.62", "In 8 (5 O) 3.05 258 167 167 175 0.82", "O 105 (In2GaZn) 3.06 2.61 3.22 3.05 3.39 0.38", "Ga 31 (4 O) 3.44 18.3 24.1 24.3 25.2 0.54", "Zn 64 (4 O) 3.52 15.9 -5.2 -5.2 -5.2 0.62", "O 81 (InZn3) 3.59 -1.87 -1.54 -1.40 -1.72 0.46", "O 143 (In2Zn2) 3.63 3.10 -3.22 -3.03 -3.42 0.48", "Zn 55 (5 O) 3.68 16.1 14.2 14.6 14.3 0.26", "O 114 (In2Ga) 3.80 4.87 5.03 4.62 5.31 0.56", "O 133 (Ga2Zn) 3.90 4.40 4.31 4.00 4.50 0.54", "Zn 71 (4 O) 3.93 11.4 -8.7 -8.8 -9.0 0.98"]}, "run_times": ["r²SCAN ground state, with core levels and field gradients, in VASP, 2 runs (161 to 162 atoms): 579 to 1,687 s each on 16 vCPUs (Intel Xeon).", "LAK ground state, with core levels and field gradients, in VASP (161 atoms): 939 s on 16 vCPUs (AMD EPYC).", "HSE06 ground state, with core levels and field gradients, in VASP (161 atoms): 2,474 s on 16 vCPUs (Intel Xeon)."]}